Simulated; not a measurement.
{"formula": "Sc2Cr3Si4", "space_group": "P2_1/c", "property": "relaxed structure and formation energy", "method": {"name": "r²SCAN", "program": "dft", "known_error": "On magnetic metals in our tests, it missed measured formation enthalpies by 0.08 eV per atom and volumes by 2% on average. Its competing phases and elements may have used any of our builds. Put on one zero, their energies agreed within 0.13 meV per atom in nine of ten, but about one magnetic run in fifty ended in another state."}, "notes": ["A learned potential took the relaxation's first steps, and DFT finished it. No distortion of lower symmetry was looked for, except any that an order of spins or orbitals brings, so the crystal may be unstable against one.", "The hull is built from a list of measured and predicted phases of these elements, in the same method. Most of those were relaxed by a learned potential and then loosely by DFT, which in a few left the potential's cell as it was.", "In our tests the cohesive energies of 22 transition metals missed by 0.4 eV per atom on average, and a compound carries its elements' errors in proportion.", "The states at the Fermi level are averaged over about 0.1 eV.", "A label such as Cr1 counts that element's sites, in the structure's order.", "r²SCAN puts the magnetic metals Cr, Fe and Co too low in energy beside many of their compounds, so one that has been made can seem unstable, most of all where that element is among its competing phases. In our tests, the formation energies of CoSb, Co₂P, Zr₂Co, HfCo₂, FeGe, FeSi and Cr₃Si lay about 0.1 to 0.2 eV per atom above measured ones, but those of Pt's alloys with Cr or Fe (CrPt₃, FePt, FePt₃ and Fe₃Pt) lay about as far below.", "A non-collinear magnetic order, of which none was calculated, may be lower.", "r²SCAN can give a metal moments that are too large, or that the real one lacks, and can choose the wrong order."], "structure": {"cell": {"a": 6.501, "b": 6.499, "c": 6.387, "beta": 109.63}, "sites": [["Sc", "4e", 0.3121, 0.1687, 0.4422], ["Cr", "2a", 0, 0, 0], ["Cr", "4e", 0.2521, 0.6652, 0.2497], ["Si", "4e", 0.0029, 0.6337, 0.8695], ["Si", "4e", 0.4085, 0.5444, 0.6312]], "relaxed_in": "r²SCAN", "before_relaxation": {"source": "a calculated one from the Alexandria database", "space_group": "P2_1/c", "cell": {"a": 6.506, "b": 6.513, "c": 6.398, "beta": 109.54}, "sites": [["Sc", "4e", 0.3113, 0.1687, 0.4428], ["Cr", "2a", 0, 0, 0], ["Cr", "4e", 0.2527, 0.6636, 0.2494], ["Si", "4e", 0.0024, 0.6344, 0.8677], ["Si", "4e", 0.408, 0.5439, 0.6322]]}}, "values": {"formation_energy_eV_per_atom": -0.527, "energy_above_hull_meV_per_atom": 0, "cohesive_energy_eV_per_atom": 4.66, "band_gap_eV": 0.0, "states_at_fermi_level_per_eV_per_atom": 0.19, "unenhanced_sommerfeld_coefficient_mJ_per_K2_per_mol_of_atoms": 0.45, "density_g_per_cm3": 4.68, "volume_Å3_per_atom": 14.12, "magnetic_order": "ferromagnetic", "kind_of_order_is_decided_in_this_method": true, "net_moment_μB_per_formula_unit": 2.12, "dimensions_of_bonding": 3, "is_polar": false, "nearest_neighbours_Å": {"Cr–Si": 2.38, "Sc–Si": 2.66}, "neighbours": {"Sc": "7 Si at 2.66 to 2.84 Å, 4 Cr at 3.04 to 3.07 Å and 3 Sc (1 at 3.18 and 2 at 3.36 Å)", "Cr1": "6 Si (2 at 2.51 and 4 at 2.52 Å), 4 Cr at 2.86 Å and 4 Sc (2 at 3.06 and 2 at 3.07 Å)", "Cr2": "6 Si at 2.38 to 2.50 Å, 2 Cr at 2.86 Å and 2 Sc at 3.04 and 3.05 Å", "Si1": "5 Cr at 2.40 to 2.52 Å, 1 Si at 2.42 Å and 3 Sc (1 at 2.66, 1 at 2.71 and 1 at 2.74 Å)", "Si2": "4 Cr at 2.38 to 2.52 Å, 1 Si at 2.43 Å and 4 Sc at 2.66 to 2.84 Å"}, "lowest_mixture_of_other_formulas": [{"formula": "Sc2Cr4Si5", "space_group": "Ibam", "share_of_atoms": 0.733, "formation_energy_eV_per_atom": -0.474, "structure_is_from": "the Materials Project"}, {"formula": "ScSi", "space_group": "Cmcm", "share_of_atoms": 0.178, "formation_energy_eV_per_atom": -0.87, "structure_is_from": "the Materials Project"}, {"formula": "Cr3Si", "space_group": "Pm-3n", "share_of_atoms": 0.089, "formation_energy_eV_per_atom": -0.161, "structure_is_from": "the Materials Project"}], "energy_above_that_mixture_meV_per_atom": -11}, "notes_on_the_results": {"notes": ["The formation energy is relative to hcp Sc (ferromagnetic in r²SCAN, unlike the real metal; the moments lower that metal by about 40 meV per Sc atom), antiferromagnetic bcc Cr and diamond Si.", "Another structure of this formula, one from OQMD in space group P4_12_12, lies 2 meV per atom below the crystal, which counts as a tie, and its volume is about 3% larger.", "It has no gap, as the valence and conduction bands overlap, by at least 0.31 eV."]}, "run_times": {"relaxation_and_ground_state": ["The learned potential PET-OMat, first guess at the structure, which DFT may not use (18 atoms): 10 s on 4 vCPUs (AMD EPYC).", "r²SCAN single point (18 atoms, 36 k-points, spin-polarised): 26 s on 4 vCPUs (Intel Xeon).", "r²SCAN single point, 24 runs: from 12 s (18 atoms, 180 k-points, light settings) to 91 s (36 atoms, 180 k-points, spin-polarised) on 16 vCPUs, summing to 17 min.", "r²SCAN relaxation, 5 runs (spin-polarised): from 18 s (18 atoms, 150 k-points, 6 steps) to 2.8 min (36 atoms, 72 k-points, 5 steps) on 16 vCPUs, summing to 5.8 min.", "r²SCAN single point with band energies, 4 runs (18 atoms, 360 k-points, spin-polarised): from 42 s (bands at 282 k-points) to 61 s (bands at 15 k-points) on 16 vCPUs, summing to 3.5 min.", "Together these used 7.1 vCPU-hours."]}}